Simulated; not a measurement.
{"formula": "Ag2Mg3F8", "space_group": "C2/m", "property": "electronic permittivity and Born charges", "method": {"name": "HSE06 perturbation theory, with the ions held, on the structure from r²SCAN", "program": "dft", "known_error": "In our tests of HSE06 on 19 crystals without moments, the electronic permittivity was typically 2% from the measured one, and at worst 35% too low."}, "notes": ["The indices and the reflectance, at normal incidence, hold well below the gap and above the vibrations, and the polarisability is by Clausius and Mossotti's relation. A single permittivity is a mean over directions, and the single index and the reflectance follow from the mean electronic permittivity. The principal indices are listed lowest first, and the birefringence is their spread.", "Tensors have x along a and y in the plane of a and b, and a Born tensor is that of the atom at its site's listed position, with a row for each direction of the field. An element's sites are numbered in the structure's order.", "The structure's stability wasn't tested in HSE06.", "The remaining notes are on the crystal's structure and ground state.", "r²SCAN puts Cu's and Ag's filled d levels too high, so such a compound's gap is typically 1 to 2 eV too narrow, and can close."], "caution": "The crystal's structure or ground state is in some doubt; see the notes after the results.", "structure": {"cell": {"a": 11.486, "b": 6.135, "c": 5.23, "beta": 71.46}, "sites": [["Ag", "4i", 0.2755, 0, 1.1605], ["Mg", "2a", 0, 0, 0], ["Mg", "4h", 0, 0.2594, 0.5], ["F", "4i", 0.0916, 0, 0.6008], ["F", "4i", 0.3984, 0, 0.4462], ["F", "8j", 0.0969, 0.2212, 0.1163]], "relaxed_in": "r²SCAN", "starting_structure": "a calculated one from the Alexandria database"}, "values": {"electronic_permittivity": 2.11, "refractive_index": 1.45, "principal_refractive_indices": [1.446, 1.452, 1.46], "birefringence": 0.014, "reflectance_below_the_gap": 0.034, "electronic_polarisability_Å3_per_formula_unit": 11.3, "electronic_permittivity_tensor": [[2.13, 0, -0.01], [0, 2.11, 0], [-0.01, 0, 2.09]], "born_charges_e": [{"site": "Ag", "mean": 1.3, "tensor": [[1.47, 0, -0.04], [0, 1.2, 0], [-0.06, 0, 1.22]]}, {"site": "Mg1", "mean": 2.03, "tensor": [[2.08, 0, 0.23], [0, 1.95, 0], [0.13, 0, 2.07]]}, {"site": "Mg2", "mean": 2.01, "tensor": [[1.9, 0, -0.12], [0, 2.1, 0], [-0.04, 0, 2.04]]}, {"site": "F1", "mean": -1.08, "tensor": [[-0.99, 0, 0.12], [0, -1.01, 0], [0.11, 0, -1.24]]}, {"site": "F2", "mean": -1.07, "tensor": [[-1.22, 0, -0.22], [0, -1.05, 0], [-0.26, 0, -0.94]]}, {"site": "F3", "mean": -1.09, "tensor": [[-1.1, -0.09, 0.07], [-0.07, -1.11, 0.12], [0.09, 0.1, -1.06]]}]}, "ground_state": {"method": "r²SCAN", "program": "dft", "energy_above_hull_meV_per_atom": 64, "magnetic_order": "none"}, "notes_on_the_results": {"notes": ["The remaining notes are on the crystal's structure and ground state.", "The crystal's relaxation moved far from the starting structure."]}, "run_times": {"this_property": ["HSE06 single point (13 atoms, 16 k-points): 15 s on 16 vCPUs (Intel Xeon).", "HSE06 DFPT permittivity and Born charges with their ground state (13 atoms, 16 k-points, further k-points of its own for the field's response): 28 s on 16 vCPUs (Intel Xeon).", "Together these used 11 vCPU-minutes."]}}